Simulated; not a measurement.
{"formula": "HoNi2Si2", "space_group": "I4/mmm", "property": "relaxed structure and formation energy", "method": {"name": "r²SCAN", "program": "our DFT code", "known_error": "On compounds of trivalent lanthanides with 4f in the core in our tests, it missed measured volumes by 1.5% and five formation enthalpies by 0.1 eV per atom on average. Its competing phases and elements may have used one too. Put on one zero, their energies agreed within 0.13 meV per atom in nine of ten, but about one magnetic run in fifty ended in another state."}, "notes": ["A learned potential took the relaxation's first steps, and DFT finished it. No distortion of lower symmetry was looked for, except any that an order of spins or orbitals brings, so the crystal may be unstable against one.", "The hull is built from a list of measured and predicted phases of these elements, in the same method. Most of those were relaxed by a learned potential and then loosely by DFT, which in a few left the potential's cell as it was.", "The states at the Fermi level are averaged over about 0.1 eV.", "The formation energy is relative to hcp Ho (taken without spin, though weak 5d moments would lower it by about 20 meV per atom), ferromagnetic fcc Ni and diamond Si.", "Ho is calculated as trivalent, with its 4f electrons held in the core, so their moment and levels are left out. Its PAW file is pslibrary's, regenerated with an added f projector that was set by agreement with VASP.", "Holding 4f in the core leaves false steps in formation energy from one lanthanide to the next. The energy above the hull mostly cancels these steps. A frozen 4f shell overstates the lanthanides' contraction. In our r²SCAN tests against measured cells, insulators' volumes were typically 2% too large with Pr or Nd and 1 to 2% too small with Dy to Tm, against 0.5% too large with Y, La or Lu."], "caution": "Some of these results are doubtful; see the notes after them.", "structure": {"cell": {"a": 3.929, "c": 9.461}, "sites": [["Ho", "2a", 0, 0, 0], ["Ni", "4d", 0, 0.5, 0.25], ["Si", "4e", 0, 0, 0.3728]], "relaxed_in": "r²SCAN", "before_relaxation": {"source": "a calculated one from the Materials Project", "space_group": "I4/mmm", "cell": {"a": 3.928, "c": 9.469}, "sites": [["Ho", "2a", 0, 0, 0], ["Ni", "4d", 0, 0.5, 0.25], ["Si", "4e", 0, 0, 0.373]]}}, "values": {"formation_energy_eV_per_atom": -0.885, "energy_above_hull_meV_per_atom": 0, "band_gap_eV": 0.0, "states_at_fermi_level_per_eV_per_atom": 0.6, "unenhanced_sommerfeld_coefficient_mJ_per_K2_per_mol_of_atoms": 1.41, "density_g_per_cm3": 7.7, "volume_Å3_per_atom": 14.6, "magnetic_order_without_4f_moments": "none", "dimensions_of_bonding": 3, "is_polar": false, "nearest_neighbours_Å": {"Ni–Si": 2.28, "Ho–Si": 3.03}, "neighbours": {"Ho": "8 Si at 3.03 Å and 8 Ni at 3.07 Å [2 more Si at 3.53 Å]", "Ni": "4 Si at 2.28 Å, 4 Ni at 2.78 Å and 4 Ho at 3.07 Å", "Si": "4 Ni at 2.28 Å, 1 Si at 2.41 Å and 4 Ho at 3.03 Å [1 more Ho at 3.53 Å]"}, "shortest_distances_of_other_pairs_Å": {"Ho–Ho": 3.93}, "lowest_mixture_of_other_formulas": [{"formula": "HoNi3Si2", "space_group": "C2/m", "share_of_atoms": 0.6, "formation_energy_eV_per_atom": -0.79, "structure_is_from": "Alexandria"}, {"formula": "HoNiSi2", "space_group": "Cmcm", "share_of_atoms": 0.4, "formation_energy_eV_per_atom": -0.88, "structure_is_from": "the Materials Project"}], "energy_above_that_mixture_meV_per_atom": -58}, "measured": ["Measured at an unlisted temperature: a = 3.938 Å and c = 9.527 Å (Inorganic Materials (USSR) 2, 1861, 1966; COD 1537823). The relaxed volume is 1.1% smaller. Only the cell is compared, since that entry's coordinates are uncertain.", "Measured: volume 14.77 Å³/atom (diffraction)."], "notes_on_the_results": {"notes": ["Another structure of this formula, one built by analogy with a form of HoPt₂Si₂, in space group P4/nmm, lies 4 meV per atom above the crystal, which counts as a tie, and has nearly the same volume.", "The relaxed crystal is itself among the listed phases, one from the Materials Project, and the Materials Project or the COD lists a sample in its space group.", "No lower state came from starting with parallel or opposed spins."]}, "run_times": {"relaxation_and_ground_state": ["The learned potential PET-OMat, first guess at the structure, which DFT may not use (5 atoms): 11 s on 4 vCPUs (AMD EPYC).", "Our DFT code, r²SCAN single point, 11 runs: from 6 s (5 atoms, 128 k-points, spin-polarised) to 20 s (10 atoms, 256 k-points, spin-polarised, light settings) on 4 vCPUs (AMD EPYC), summing to 2.1 min.", "Our DFT code, r²SCAN relaxation, 2 runs (5 atoms): 10 s (512 k-points, 5 steps) and 16 s (1,200 k-points, 7 steps) on 4 vCPUs (AMD EPYC).", "Our DFT code, r²SCAN single point with band energies (5 atoms, 600 k-points, bands at 284 k-points): 13 s on 4 vCPUs (AMD EPYC).", "Together these used 12 vCPU-minutes."]}}